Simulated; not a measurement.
{"formula": "ScMnC2", "space_group": "P6_3/mmc", "property": "magnetic ground state among collinear orders", "method": {"name": "r²SCAN", "program": "dft", "known_error": "On metals of V to Ni other than oxides and halides in our tests, it told rightly whether a magnet has a net moment or is an antiferromagnet in 82 of 96, made strong magnets' net moments 14% too large on average, and gave moments to 13 of 22 that have no magnetic order. Its competing phases and elements may have used one too. Put on one zero, their energies agreed within 0.13 meV per atom in nine of ten, but about one magnetic run in fifty ended in another state."}, "notes": ["The moments are spins alone, and a site's is that within a sphere whose radius is about 0.4 of its atom's shortest bond.", "Plain r²SCAN's moments in the antiferromagnetic metals that we tested were about right where the measured ones are large, but 1 to 2 μB too high where those are about 2 μB or less. Plain r²SCAN also gives moments, small or large, to many metals that have no magnetic order."], "caution": "Some of these results are doubtful; see the notes after them.", "structure": {"cell": {"a": 3.336, "c": 8.828}, "sites": [["Sc", "2a", 0, 0, 0], ["Mn", "2c", "1/3", "2/3", 0.25], ["C", "4f", "1/3", "2/3", 0.6658]], "relaxed_in": "r²SCAN", "starting_structure": "a calculated one from the Open Quantum Materials Database"}, "values": {"magnetic_order": "antiferromagnetic", "kind_of_order_is_decided_in_this_method": true, "net_moment_μB_per_formula_unit": 0.0, "site_moments_μB": {"Mn": [2.51, -2.51]}, "list_of_orders": [{"order": "spins opposed in none of the Mn–Mn pairs at 3.33 Å, half at 4.82 Å and none at 5.77 Å", "energy_meV_per_magnetic_atom": -5.9}, {"order": "the ground state's order (spins opposed in 2/3 of the Mn–Mn pairs at 3.33 Å, 2/3 at 4.82 Å and 2/3 at 5.77 Å)", "energy_meV_per_magnetic_atom": -4.0}, {"order": "parallel spins", "energy_meV_per_magnetic_atom": 0}, {"order": "spins opposed in none of the Mn–Mn pairs at 3.33 Å, all at 4.82 Å and none at 5.77 Å", "energy_meV_per_magnetic_atom": 1.4}]}, "ground_state": {"method": "r²SCAN", "program": "dft", "energy_above_hull_meV_per_atom": 6}, "notes_on_the_results": {"notes": ["By their coarse meshes of k-points, the list's energies can be several meV off.", "Spins are opposed in 2/3 of the Mn–Mn pairs at 3.34 Å and in 2/3 at 4.82 Å. The spins form alternating (110) layers, 1.7 Å apart.", "This is the lowest state found from 15 collinear starts. The list's distances and energies, per Mn, are from rougher runs with fewer k-points, on the structure relaxed from parallel spins. With the two compared states relaxed and with the full k-points, this state lies 8.6 meV per Mn below parallel spins. The order that is lowest in the list ends 3.3 meV per Mn above this one. The list leaves out further states, from +3.3 up.", "By our own fit to the orders' energies, the couplings compete. So a non-collinear order, which this search leaves out, may be lower.", "In its magnetic order, a distortion strains the crystal by up to 0.8% and shifts atoms by up to 0.02 Å, which is averaged out in the structure that is given."]}}